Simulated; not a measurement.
{"formula": "Ca3Sm2PuN6", "space_group": "C2/m", "property": "magnetic ground state among collinear orders", "method": {"name": "r²SCAN", "program": "Our DFT code, and our DFT code for spin–orbit coupling", "known_error": "On compounds of Ce, Yb and the actinides in our tests, it told rightly whether a magnet has a net moment or is an antiferromagnet in 29 of 41, and gave moments to 30 of 43 that have no magnetic order."}, "notes": ["The moments are spins alone, and a site's is that within a sphere whose radius is about 0.4 of its atom's shortest bond.", "A label such as N1 counts that element's sites, in the structure's order.", "The values with spin–orbit coupling rest on a further run, with no atom moved and the spins started along c. All the others leave it out. A small change in an actinide's spin doesn't show that the coupling matters little.", "Sm is calculated as trivalent, with its 4f electrons held in the core, so their moment and levels are left out. Its PAW file is pslibrary's, regenerated with an added f projector that was set by agreement with VASP.", "Sm's empty 4f level may really lie below the conduction band, and narrow the gap.", "A partly filled 5f shell has several states in r²SCAN, and a calculation can end in one that is up to 0.1 eV per atom above the lowest, with another gap and another ranking of the magnetic orders.", "The moments on plutonium are the spins alone, without the orbital moment, which opposes the spin and is usually as large or larger. The real moments on plutonium, and their order, may be quite different, or they may vanish.", "r²SCAN puts the filled 5f levels of plutonium too high and the empty ones too low, so the real gap may be much wider than r²SCAN's. Spin–orbit coupling, which is left out, splits the 5f bands of plutonium, and may change the band gap markedly."], "caution": "Some of these results are doubtful; see the notes after them.", "structure": {"cell": {"a": 6.064, "b": 10.554, "c": 6.052, "beta": 109.55}, "sites": [["Ca", "2a", 0, 0, 0], ["Ca", "4g", 0, 0.3334, 0], ["Sm", "4h", 0, 0.1695, 0.5], ["Pu", "2d", 0, 0.5, 0.5], ["N", "4i", 0.2812, 0, 0.7106], ["N", "8j", 0.2302, 0.3459, 0.7287]], "relaxed_in": "r²SCAN", "starting_structure": "a calculated one from the Alexandria database"}, "values": {"magnetic_order_without_4f_moments": "ferromagnetic", "kind_of_order_is_decided_in_this_method": false, "net_moment_without_4f_moments_μB_per_formula_unit": 2.0, "magnetisation_without_4f_moments_T": 0.13, "site_moments_without_4f_moments_μB": {"Pu": 2.33, "N1": -0.15, "N2": -0.1}, "with_spin_orbit": {"sizes_of_spin_moments_without_4f_moments_μB": {"Pu": 2.08}, "net_spin_moment_without_4f_moments_μB_per_formula_unit": 1.9}, "without_it_on_the_same_k_points": {"sizes_of_spin_moments_without_4f_moments_μB": {"Pu": 2.31}, "net_spin_moment_without_4f_moments_μB_per_formula_unit": 2.0}, "list_of_orders": [{"order": "parallel spins", "energy_meV_per_magnetic_atom": 0}, {"order": "spins opposed in half of the Pu–Pu pairs at 6.06 Å and none at 6.09 Å", "energy_meV_per_magnetic_atom": 0.3}, {"order": "spins opposed in 1/4 of the Pu–Pu pairs at 6.06 Å and 1/4 at 6.09 Å", "energy_meV_per_magnetic_atom": 2.8}, {"order": "spins opposed in half of the Pu–Pu pairs at 6.06 Å and all at 6.09 Å", "energy_meV_per_magnetic_atom": 4.4}, {"order": "spins opposed in all of the Pu–Pu pairs at 6.06 Å and half at 6.09 Å", "energy_meV_per_magnetic_atom": 7.4}]}, "ground_state": {"method": "r²SCAN", "program": "Our DFT code, and our DFT code for spin–orbit coupling", "energy_above_hull_meV_per_atom": 14}, "notes_on_the_results": {"notes": ["The earlier builds can't add it with PAW files that hold 4f electrons in the core. The runs started from the ground state's moments, but not from its filling of the f orbitals, and may have ended in another. The two runs' gaps are 0.38 eV with the coupling and 0.52 eV without it. No gap with it is given as a value, since that change can't be carried over to the ground state's own gap. The run with the coupling was started afresh, and also from the state without it. They ended up to 2.5 meV per atom apart, and the lowest is given, though there may be lower states. That one has probably filled other f orbitals than the run without the coupling, so its changes include that. The spins' common axis was held where it started, and another may be lower in energy.", "By their coarse meshes of k-points, the list's energies can be several meV off.", "The magnetic order is undecided, since the lowest states are too close to rank with confidence. One of them has opposed spins and no net moment, and the values are for another.", "This is the lowest state found from eight collinear starts. The list's distances and energies, per Pu, are from rougher runs with fewer k-points, on the structure relaxed from parallel spins. With the full k-points, and relaxed only where that promised a gain, the best other state lies 0.3 meV per Pu higher. The gap depends on the order: in r²SCAN and on the same k-points, another state, with opposed spins and no net moment, has a gap that is 0.09 eV wider. The list leaves out further states, from +4.6 up."]}}